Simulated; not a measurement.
{"material": "amorphous SiO₂/largely crystalline HfO₂ with an oxide layer of Ac", "family": "dipole layers between amorphous silica and largely crystalline hafnia", "design": {"dopant": "Ac", "codopant": null, "share": 50}, "added_cations_1e14_per_cm2": {"Ac": 7.26}, "method": "Learned potentials made this structure. NEP89 quenched the two films, and PET-MAD relaxed them, and then, with every mass set to 25 u, melted the middle of the stack at 5000 K, held it at 3200 K for 4.5 ps, cooled it to 1400 K in 9 ps and then to 100 K, and relaxed it. r²SCAN at 500 eV (PAW, Γ point, dipole correction) then relaxed it for up to 12 steps, towards 0.12 eV/Å. Atoms tagged 0 stayed where the potentials put them, and those tagged 2 moved as one body. The undoped stacks' and crystalline oxides' values were calculated beforehand in the DFT code, with the same PAW files. A threshold shift is the vacuum step of a blank, which is the same stack with a layer of HfO₂, less this stack's.", "check_against_measurements": "This method missed its check: for six elements, differences between mean shifts were 0.32 V off, where 0.25 was allowed and predicting no change gives 0.44. That supports a large change's direction, and not its size. The other quantities are unchecked. No measured shift was compared for Ac.", "limits": "There is no silicon channel, gate metal or fixed charge, and the layer was put at the interface by hand. The potentials have no explicit long-range electrostatics. PET-MAD's energies favour large dipoles more than r²SCAN's do, so it probably exaggerates differences between layers. The slab's free faces can set its gap. The melt's height is fixed by an assumed volume for each oxide, which the added thickness mostly repeats.", "note": "This is one small glass. Its step scatters from glass to glass by 0.6 to 1.2 V, depending on the layer, so only the mean of many is a prediction. A state's shares are as the DFT code divides it among the atoms, and another division would give other shares.", "zero_of_the_shifts": "The blank only adds HfO₂ to HfO₂, which should shift nothing, yet its vacuum step lies 0.26 ± 0.05 V from that of the stack with no layer, for an unknown cause. So the zero of these shifts is unsure by about that much, and those from the blank were mostly more negative than the measured ones.", "threshold_shift_of_all_cells_V": {"mean": -0.705, "standard_error": 0.076, "cells": 128, "mean_from_the_stack_with_no_layer": -0.44}, "r2SCAN": {"vacuum_step_hafnia_less_silica_eV": 0.066, "slab_gap_eV": 3.821, "highest_filled_state_shares": {"O": 0.93, "Si": 0.01, "Hf": 0.01, "Ac": 0.06}, "lowest_empty_state_shares": {"O": 0.68, "Si": 0.21, "Hf": 0.0, "Ac": 0.11}, "threshold_shift_V": -0.799, "largest_force_left_eV_per_angstrom": 0.299, "dopants": {"Ac": {"effective_coordination_number": 5.33, "oxygen_bond_angstrom": 2.512, "share_of_its_oxygens_on_Si": 0.56, "share_of_its_oxygens_on_Hf": 0.44}}, "Si_O_Si_bridges": 41, "oxygens_on_one_Si": 14, "O_O_bonds": 0}, "structure_from_the_learned_potentials": {"cell_angstrom": [10.5, 10.5, 30.0], "elements": "O O Si O O O O O O O Si O O O Si Si O O Si Si O O Si Si O O Si O Si Si O Si Si Si Si Si O Si Si O Si O Si O O O O O Si O O O O O O Si O O O O O O O Si O O Si O O O O O O Hf Hf Hf O O O Hf O O O O O Hf O O O Hf Hf Hf O O O Hf O O O O O Hf O O O O O O O Hf O O O O Hf O Hf O O Hf Hf O O O Hf O O O O O Hf O Hf Hf Hf Hf O Hf O O O Hf O Hf Ac Ac O O O Ac O O O Ac O Ac O O O Ac O Ac O Ac", "tags": "10100010110100101111011010000011100011111111101011110000100000100001011122112221211122111112122221211212212122121111121221112222222111121112222111111111111111111111", "positions_angstrom": [[8.428, 8.725, 10.19], [10.096, 2.97, 6.225], [1.238, 9.78, 11.416], [10.276, 7.886, 8.348], [8.275, 9.634, 7.704], [0.673, 5.413, 7.466], [7.482, 3.07, 10.196], [6.567, 9.819, 5.56], [1.098, 6.243, 9.872], [4.195, 9.371, 14.81], [7.968, 6.648, 6.574], [5.124, 8.134, 12.084], [10.433, 0.871, 7.769], [6.603, 4.826, 8.566], [8.329, 5.716, 12.526], [10.237, 1.318, 6.214], [5.597, 0.429, 12.404], [2.166, 0.298, 15.841], [8.966, 8.671, 11.771], [2.267, 5.619, 10.796], [8.426, 7.992, 5.718], [3.718, 2.041, 11.408], [5.588, 4.525, 12.806], [3.906, 7.888, 8.124], [3.552, 6.584, 10.686], [9.047, 0.356, 5.59], [1.273, 0.52, 8.6], [5.052, 3.951, 6.744], [8.095, 9.594, 6.092], [8.754, 8.41, 8.656], [5.571, 4.683, 11.154], [3.968, 8.113, 11.017], [3.187, 2.619, 9.962], [2.573, 0.771, 6.06], [4.541, 2.48, 7.195], [5.128, 10.182, 6.225], [2.64, 8.91, 11.642], [3.699, 0.301, 15.362], [3.77, 5.086, 15.332], [9.521, 5.135, 13.411], [6.877, 4.59, 10.161], [8.398, 7.377, 12.584], [4.656, 1.659, 12.756], [2.697, 4.133, 10.246], [5.653, 2.926, 13.024], [2.347, 10.496, 7.496], [0.072, 8.67, 11.814], [4.578, 6.407, 7.975], [9.167, 2.785, 9.97], [1.113, 0.483, 12.441], [8.042, 5.467, 10.915], [9.017, 1.189, 9.918], [7.896, 7.128, 8.143], [5.435, 1.147, 6.907], [3.135, 2.264, 6.399], [9.962, 4.317, 7.187], [9.999, 3.277, 11.217], [4.354, 2.448, 8.801], [2.32, 7.533, 7.885], [6.473, 6.124, 6.216], [8.878, 5.3, 6.464], [1.109, 0.936, 5.379], [4.259, 8.693, 9.519], [0.96, 6.769, 8.36], [9.624, 3.639, 8.634], [4.681, 8.892, 7.11], [5.628, 5.337, 7.367], [1.903, 1.825, 9.376], [3.78, 10.468, 5.301], [1.803, 5.604, 12.314], [3.743, 1.419, 14.08], [1.077, 9.967, 9.803], [5.67, 5.701, 22.689], [6.925, 2.199, 24.27], [10.258, 3.862, 19.375], [7.574, 2.143, 20.613], [8.393, 5.704, 22.875], [5.671, 2.2, 22.688], [5.633, 0.451, 24.645], [8.278, 9.109, 17.07], [5.631, 7.456, 24.644], [9.844, 0.126, 17.268], [1.45, 4.171, 20.436], [9.04, 3.928, 21.065], [0.378, 3.952, 24.636], [9.51, 7.452, 23.163], [3.955, 9.419, 18.986], [3.823, 7.468, 21.103], [8.983, 0.493, 21.06], [5.208, 0.535, 18.525], [10.049, 0.49, 19.188], [6.927, 9.198, 24.27], [8.714, 9.251, 19.217], [3.146, 2.202, 22.884], [5.674, 9.197, 22.687], [9.508, 3.952, 23.162], [0.379, 0.451, 24.637], [9.331, 5.748, 19.271], [8.395, 9.201, 22.876], [6.574, 3.939, 20.822], [0.873, 9.535, 19.734], [4.257, 7.454, 23.174], [3.729, 2.289, 19.006], [8.075, 7.45, 24.693], [2.82, 3.952, 24.696], [9.06, 7.505, 21.106], [5.632, 3.954, 24.645], [3.851, 5.475, 18.98], [8.072, 3.952, 24.689], [1.67, 9.201, 24.27], [3.933, 3.893, 21.052], [0.378, 7.452, 24.637], [0.469, 2.394, 14.97], [8.947, 2.271, 19.118], [7.682, 5.704, 20.512], [6.455, 9.655, 17.792], [2.563, 2.325, 20.635], [0.421, 5.696, 22.68], [1.576, 7.133, 19.892], [1.671, 5.7, 24.269], [6.927, 5.702, 24.27], [6.647, 7.516, 20.252], [6.421, 0.31, 20.41], [6.31, 2.257, 18.869], [9.508, 0.453, 23.164], [3.143, 9.204, 22.884], [2.819, 0.452, 24.699], [3.144, 5.703, 22.883], [0.418, 2.2, 22.682], [8.074, 0.45, 24.692], [4.259, 0.453, 23.176], [1.033, 1.934, 19.283], [10.208, 7.681, 19.425], [2.73, 9.095, 20.493], [7.495, 9.186, 20.885], [4.26, 3.954, 23.173], [6.576, 5.343, 18.765], [5.219, 3.916, 19.309], [8.193, 9.898, 15.246], [0.42, 9.197, 22.682], [8.391, 2.201, 22.876], [1.672, 2.201, 24.268], [2.818, 7.452, 24.698], [2.8, 5.731, 20.624], [10.015, 5.972, 15.861], [10.495, 0.039, 14.806], [4.19, 6.608, 15.73], [2.12, 5.074, 15.111], [3.231, 0.47, 21.096], [6.451, 8.785, 14.062], [0.56, 7.857, 14.87], [7.312, 7.513, 16.268], [4.334, 5.026, 13.706], [2.556, 7.469, 13.952], [6.914, 5.334, 13.293], [0.963, 3.373, 12.951], [0.346, 4.294, 17.511], [9.871, 7.751, 17.458], [4.174, 3.93, 16.336], [2.071, 2.723, 16.827], [8.175, 9.922, 12.355], [5.362, 7.281, 17.908], [4.554, 0.858, 16.624], [6.935, 0.458, 10.431]]}, "structure_after_r2SCAN": {"cell_angstrom": [10.5, 10.5, 30.0], "elements": "O O Si O O O O O O O Si O O O Si Si O O Si Si O O Si Si O O Si O Si Si O Si Si Si Si Si O Si Si O Si O Si O O O O O Si O O O O O O Si O O O O O O O Si O O Si O O O O O O Hf Hf Hf O O O Hf O O O O O Hf O O O Hf Hf Hf O O O Hf O O O O O Hf O O O O O O O Hf O O O O Hf O Hf O O Hf Hf O O O Hf O O O O O Hf O Hf Hf Hf Hf O Hf O O O Hf O Hf Ac Ac O O O Ac O O O Ac O Ac O O O Ac O Ac O Ac", "tags": "10100010110100101111011010000011100011111111101011110000100000100001011122112221211122111112122221211212212122121111121221112222222111121112222111111111111111111111", "positions_angstrom": [[8.376, 8.722, 10.172], [10.096, 2.97, 6.225], [1.181, 9.737, 11.383], [10.276, 7.886, 8.348], [8.275, 9.634, 7.704], [0.673, 5.413, 7.466], [7.472, 3.058, 10.159], [6.567, 9.819, 5.56], [1.035, 6.256, 9.878], [3.859, 9.462, 14.792], [7.968, 6.648, 6.574], [5.108, 8.02, 11.937], [10.433, 0.871, 7.769], [6.603, 4.826, 8.566], [8.397, 5.71, 12.436], [10.237, 1.318, 6.214], [5.333, 0.324, 12.25], [1.75, 0.436, 15.578], [8.884, 8.652, 11.763], [2.275, 5.627, 10.706], [8.426, 7.992, 5.718], [3.616, 2.15, 11.351], [5.705, 4.384, 12.812], [3.906, 7.888, 8.124], [3.518, 6.603, 10.456], [9.047, 0.356, 5.59], [1.273, 0.52, 8.6], [5.052, 3.951, 6.744], [8.095, 9.594, 6.092], [8.754, 8.41, 8.656], [5.6, 4.669, 11.173], [3.896, 8.093, 10.956], [3.137, 2.664, 9.892], [2.573, 0.771, 6.06], [4.541, 2.48, 7.195], [5.128, 10.182, 6.225], [2.56, 8.823, 11.632], [3.3, 0.421, 15.192], [3.79, 5.073, 15.305], [9.667, 5.293, 13.277], [6.884, 4.586, 10.156], [8.256, 7.371, 12.534], [4.533, 1.642, 12.645], [2.657, 4.181, 10.056], [5.71, 2.761, 12.885], [2.347, 10.496, 7.496], [-0.004, 8.632, 11.771], [4.578, 6.407, 7.975], [9.162, 2.778, 9.959], [1.037, 0.463, 12.362], [8.069, 5.48, 10.832], [9.035, 1.184, 9.879], [7.896, 7.128, 8.143], [5.435, 1.147, 6.907], [3.135, 2.264, 6.399], [9.962, 4.317, 7.187], [9.953, 3.308, 11.202], [4.354, 2.448, 8.801], [2.32, 7.533, 7.885], [6.473, 6.124, 6.216], [8.878, 5.3, 6.464], [1.109, 0.936, 5.379], [4.2, 8.76, 9.488], [0.96, 6.769, 8.36], [9.624, 3.639, 8.634], [4.681, 8.892, 7.11], [5.628, 5.337, 7.367], [1.871, 1.851, 9.318], [3.78, 10.468, 5.301], [1.949, 5.584, 12.25], [3.522, 1.505, 13.898], [1.086, 9.939, 9.768], [5.002, 6.069, 22.402], [6.257, 2.567, 23.983], [9.713, 4.214, 19.101], [6.964, 2.55, 20.289], [7.726, 6.071, 22.588], [5.003, 2.568, 22.401], [4.965, 0.818, 24.358], [7.772, 9.494, 16.893], [4.964, 7.824, 24.357], [9.339, 0.472, 17.066], [0.889, 4.541, 20.174], [8.428, 4.307, 20.775], [-0.29, 4.32, 24.35], [8.842, 7.82, 22.876], [3.369, 9.755, 18.709], [3.242, 7.83, 20.828], [8.371, 0.878, 20.8], [4.654, 0.87, 18.317], [9.488, 0.867, 18.968], [6.26, 9.566, 23.983], [8.169, 9.632, 19.007], [2.478, 2.57, 22.597], [5.006, 9.564, 22.4], [8.84, 4.319, 22.875], [-0.289, 0.819, 24.35], [8.797, 6.104, 18.942], [7.727, 9.568, 22.589], [5.961, 4.325, 20.41], [0.306, 9.905, 19.514], [3.59, 7.822, 22.888], [3.186, 2.594, 18.737], [7.407, 7.818, 24.406], [2.152, 4.32, 24.41], [8.445, 7.846, 20.829], [4.964, 4.322, 24.358], [3.299, 5.878, 18.679], [7.405, 4.32, 24.402], [1.002, 9.568, 23.983], [3.357, 4.26, 20.75], [-0.29, 7.819, 24.35], [0.078, 2.491, 14.788], [8.387, 2.641, 18.844], [7.096, 6.046, 20.143], [5.927, 9.993, 17.61], [2.035, 2.705, 20.355], [-0.247, 6.064, 22.394], [1.032, 7.494, 19.616], [1.004, 6.067, 23.982], [6.259, 6.07, 23.983], [6.054, 7.87, 19.97], [5.818, 0.688, 20.185], [5.787, 2.575, 18.544], [8.841, 0.82, 22.877], [2.475, 9.572, 22.597], [2.151, 0.82, 24.412], [2.476, 6.071, 22.596], [-0.25, 2.567, 22.395], [7.407, 0.818, 24.405], [3.591, 0.82, 22.888], [0.48, 2.289, 19.057], [9.672, 8.063, 19.209], [2.161, 9.453, 20.215], [6.891, 9.548, 20.596], [3.592, 4.322, 22.886], [6.076, 5.74, 18.38], [4.668, 4.286, 18.729], [7.657, 10.245, 15.088], [-0.248, 9.565, 22.395], [7.723, 2.569, 22.589], [1.004, 2.569, 23.982], [2.15, 7.82, 24.41], [2.266, 6.077, 20.322], [9.119, 6.27, 15.835], [10.034, 0.167, 14.588], [3.928, 6.682, 15.501], [2.226, 4.753, 14.974], [2.708, 0.831, 20.819], [6.112, 8.856, 13.932], [0.043, 7.935, 14.802], [6.946, 7.788, 16.102], [4.552, 4.842, 13.824], [2.064, 7.423, 13.98], [7.084, 5.123, 13.259], [1.011, 3.355, 12.897], [-0.216, 4.546, 17.233], [9.386, 8.174, 17.274], [4.229, 4.228, 16.608], [1.575, 2.886, 16.624], [8.151, 9.944, 12.342], [4.767, 7.708, 17.67], [4.029, 1.168, 16.438], [6.922, 0.486, 10.426]]}, "run_times": ["melt and quench of 2 cells with the learned potential PET-MAD, 64 runs (164 atoms): 2,915 to 5,634 s each on 4 vCPUs (AMD EPYC, Intel Xeon).", "r²SCAN relaxation, 128 runs (164 atoms): 361 to 2,056 s each on 16 vCPUs (AMD EPYC, Intel Xeon).", "HSE06 single point, 4 runs (164 atoms): 862 to 1,192 s each on 16 vCPUs (AMD EPYC)."]}